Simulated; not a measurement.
{"formula": "TaMnPt2", "space_group": "Pmmm", "property": "magnetic ground state among collinear orders", "method": {"name": "r²SCAN", "program": "dft", "known_error": "On metals of V to Ni other than oxides and halides in our tests, it told rightly whether a magnet has a net moment or is an antiferromagnet in 82 of 96, made strong magnets' net moments 14% too large on average, and gave moments to 13 of 22 that have no magnetic order. Its competing phases and elements may have used any of our builds. Put on one zero, their energies agreed within 0.13 meV per atom in nine of ten, but about one magnetic run in fifty ended in another state."}, "notes": ["The moments are spins alone, and a site's is that within a sphere whose radius is about 0.4 of its atom's shortest bond.", "The values with spin–orbit coupling rest on a further run, with no atom moved and the spins started along c. All the others leave it out.", "Plain r²SCAN's moments in the antiferromagnetic metals that we tested were about right where the measured ones are large, but 1 to 2 μB too high where those are about 2 μB or less. Plain r²SCAN also gives moments, small or large, to many metals that have no magnetic order."], "caution": "Some of these results are doubtful; see the notes after them.", "structure": {"cell": {"a": 2.813, "b": 3.914, "c": 5.605}, "sites": [["Ta", "1a", 0, 0, 0], ["Mn", "1c", 0, 0, 0.5], ["Pt", "2t", 0.5, 0.5, 0.2523]], "relaxed_in": "r²SCAN", "starting_structure": "a calculated one from the Alexandria database"}, "values": {"magnetic_order": "antiferromagnetic", "kind_of_order_is_decided_in_this_method": true, "net_moment_μB_per_formula_unit": 0.0, "site_moments_μB": {"Ta": [0.18, -0.18], "Mn": [3.85, -3.85]}, "with_spin_orbit": {"sizes_of_spin_moments_μB": {"Ta": 0.17, "Mn": 3.84}}, "without_it_on_the_same_k_points": {"sizes_of_spin_moments_μB": {"Ta": 0.18, "Mn": 3.85}}, "list_of_orders": [{"order": "the ground state's order (spins opposed in all of the Mn–Mn pairs at 2.83 Å, all at 3.91 Å and none at 5.58 Å)", "energy_meV_per_magnetic_atom": -6.2}, {"order": "parallel spins", "energy_meV_per_magnetic_atom": 0}, {"order": "spins opposed in all of the Mn–Mn pairs at 2.83 Å, half at 3.91 Å and none at 5.58 Å", "energy_meV_per_magnetic_atom": 17.8}, {"order": "spins opposed in all of the Mn–Mn pairs at 2.83 Å, none at 3.91 Å and none at 5.58 Å", "energy_meV_per_magnetic_atom": 25}]}, "ground_state": {"method": "r²SCAN", "program": "dft", "energy_above_hull_meV_per_atom": 56}, "notes_on_the_results": {"notes": ["By their coarse meshes of k-points, the list's energies can be several meV off.", "Another structure of this formula, one from Alexandria in space group I4/mmm, lies 19 meV per atom below the crystal.", "Spins are opposed in all of the Mn–Mn pairs at 2.81 Å and in all at 3.91 Å. The spins form alternating (110) layers, 2.3 Å apart.", "This is the lowest state found from 11 collinear starts. The list's distances and energies, per Mn, are from rougher runs with fewer k-points, on the structure relaxed from parallel spins. With the two compared states relaxed and with the full k-points, this state lies 14.4 meV per Mn below parallel spins. The list leaves out further states, from +31 up."]}}